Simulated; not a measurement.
{"formula": "BaAgSb", "space_group": "P6_3/mmc", "property": "vacancy", "of": {"defect": "Ba vacancy", "charge": 0}, "method": {"name": "r²SCAN+rVV10 supercell, relaxed in a fixed cell", "program": "dft", "known_error": "In 25 pure metals the vacancy's energy was 0.3 eV from the measured one on average and up to 1.1 eV off, and five vacancies other than O's in compounds with a gap were 0.2 to 1.1 eV too low; no alloy or metallic compound was checked, and of magnetic compounds only two oxides, whose O vacancies were 0.3 and 0.9 eV too high."}, "notes": ["Only the neutral defect was calculated, though in a crystal with a gap a charged one may cost less.", "The values leave out spin–orbit coupling.", "The remaining notes are on the crystal's structure and ground state.", "With spin–orbit coupling a gap in r²SCAN+rVV10 is usually too narrow, so it needn't be nearer the real one than the gap without."], "caution": "The crystal's structure or ground state is in some doubt; see the notes after the results.", "values": {"formation_energy_with_its_atom_put_in_its_element_eV": null, "element_as": null, "change_of_net_moment_muB": null}, "structure": {"cell": {"a": 4.843, "c": 9.202}, "sites": [["Ba", "2a", 0, 0, 0], ["Ag", "2c", "1/3", "2/3", 0.25], ["Sb", "2d", "1/3", "2/3", 0.75]], "relaxed_in": "r²SCAN+rVV10", "starting_structure": "a calculated one from the Materials Project"}, "ground_state": {"method": "r²SCAN+rVV10", "program": "dft", "energy_above_hull_meV_per_atom": 0, "magnetic_order": "none"}, "notes_on_the_results": {"notes": ["Its energy isn't settled. The electrons or holes that it frees crowd the bands of so small a supercell, which can make its energy far too high. In a supercell of 60 atoms that repeats every 12.5 Å, the calculation gave 3.58 eV for the vacancy, against bcc Ba (space group Im-3m). That is after 0.82 eV was taken off, by an estimate, for electrons or holes that crowd the bands. A lone vacancy's energy in this crystal may be very different, so nothing here counts as a value. A learned potential (PET-OMat) gave DFT its first guess. A further starting structure for DFT had a new bond between two of the vacancy's anions. That gave no clearly lower form.", "The remaining notes are on the crystal's structure and ground state.", "In r²SCAN+rVV10, a gap as narrow as this crystal's is often half the real one, or less."]}, "run_times": {"this_property": ["The learned potential PET-OMat, relaxations of a supercell with a vacancy (59 atoms, 1 defect position): 25 s on 16 vCPUs (Intel Xeon).", "r²SCAN+rVV10 relaxation in a fixed cell, 3 runs (9 k-points): from 41 s (59 atoms, 4 steps) to 1.8 min (59 atoms, 9 steps) on 16 vCPUs (AMD EPYC), summing to 3.2 min.", "r²SCAN+rVV10 single point, 6 runs (59 atoms): from 25 s (9 k-points) to 96 s (9 k-points, spin-polarised) on 16 vCPUs (AMD EPYC), summing to 6.3 min.", "r²SCAN+rVV10 single point, 2 runs (6 atoms): 9 s (90 k-points) and 16 s (270 k-points) on 4 vCPUs (AMD EPYC).", "Together these used 2.7 vCPU-hours.", "Its runs, timed or not, include those on the perfect crystal, but not any shared ones behind its element's energy."]}}